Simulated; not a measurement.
{"formula": "Ba6PTe2Br3", "space_group": "C2/m", "property": "orbital make-up of the electronic states", "method": {"name": "r²SCAN+rVV10, with Löwdin's projections of the states", "program": "our DFT code", "known_error": "In our tests on 61 crystals, our DFT code and VASP agreed within 0.05 eV on a centre and 1 point on a share nine times in ten, but another choice of orbitals often changes a share by 10 to 60% of itself, and typically moves a centre by 0.1 eV, or by 0.3 for an early metal's d and 0.7 for a metal's p."}, "notes": ["Our DFT code projects the states on free atoms' orbitals, made orthogonal by Löwdin's method, and our own script averages over energy, so counts and shares are approximate.", "A shell's centre is the mean energy of the middle 80% of its filled states, over all its element's atoms, and its marks are the means around their 10% and 90% points. Its count includes its share of the bonds, so a formally empty shell has one too.", "Energies are from the Fermi level, and states are counted down to −17 eV. A shell may have gaps between its marks, so its centre is a mean and needn't be a level. Weight in a distant band can pull a mark far out, and the centre too.", "Densities of states are of both spins, and are converged to about 5%, except beside narrow peaks and in dips. Those at the Fermi level are averaged over about 0.1 eV, so beside a steep edge they take in its tail.", "The rest of the states lies in shells that aren't named, such as most elements' outer s, or in no orbital, as between the atoms. Most metals' empty p shells aren't projected on, so their neighbours' counts and shares take in part of that weight.", "The empty d shell of Ba is projected on for the shares, and not for the counts.", "The d shell of Ba is wide enough to take in part of the neighbours' states, so its weight at the Fermi level can be too high.", "These states are calculated without spin–orbit coupling, which would split Ba 5p, Br 4p and Te 5p."], "structure": {"cell": {"a": 8.362, "b": 14.446, "c": 8.076, "beta": 110.15}, "sites": [["Ba", "4i", 0.2311, 0, 0.7603], ["Ba", "8j", 0.2351, 0.1561, 0.2381], ["P", "2a", 0, 0, 0], ["Te", "4g", 0, 0.3339, 0], ["Br", "2d", 0, 0.5, 0.5], ["Br", "4h", 0, 0.1727, 0.5]], "relaxed_in": "r²SCAN+rVV10", "starting_structure": "a calculated one from the Alexandria database"}, "values": {"filled_shells": {"Ba 5p": {"electrons_per_atom": 5.9, "centre_eV": -14.89, "lower_mark_eV": -15.2, "upper_mark_eV": -14.6}, "P 3p": {"electrons_per_atom": 5.0, "centre_eV": -2.3, "lower_mark_eV": -2.7, "upper_mark_eV": -2.2}, "Te 5s": {"electrons_per_atom": 1.8, "centre_eV": -11.79, "lower_mark_eV": -13.4, "upper_mark_eV": -11.7}, "Te 5p": {"electrons_per_atom": 5.4, "centre_eV": -3.57, "lower_mark_eV": -4.0, "upper_mark_eV": -3.3}, "Br 4p": {"electrons_per_atom": 5.8, "centre_eV": -6.13, "lower_mark_eV": -6.4, "upper_mark_eV": -6.0}}, "states_at_the_fermi_level_per_eV_per_atom": 0.37, "mean_states_per_eV_per_atom_in_ranges_from_the_fermi_level": {"−1.5 to 0 eV": 0.11, "−0.3 to 0 eV": 0.31, "0 to 0.3 eV": 0.49, "0 to 1.5 eV": 0.7}, "shares_at_the_fermi_level_percent": {"Ba 5d": 89, "Br 4p": 2, "Te 5p": 1, "P 3p": 1, "the rest": 6}, "states_at_the_fermi_level_per_eV_per_atom_of_its_element": {"Ba 5d": 0.65, "P 3p": 0.043, "Te 5s": 0.002, "Te 5p": 0.032, "Br 4p": 0.027}}, "ground_state": {"method": "r²SCAN+rVV10", "program": "our DFT code", "energy_above_hull_meV_per_atom": 10, "magnetic_order": "none"}, "notes_on_the_results": {"notes": ["Within 1.5 eV of the Fermi level the density of states, per eV and atom and averaged over about 0.1 eV, is highest (1.07) at +1.35 eV. Unaveraged, it is under 0.002, as in a gap or a very light band, from about −2.19 to −0.79 eV."]}, "run_times": {"this_property": ["Our DFT code, r²SCAN+rVV10 single point with density of states, 2 runs (12 atoms, 5×5×5 k-mesh, 900-point k-mesh for the density of states): 78 s to 1.9 min each on 16 vCPUs (Intel Xeon).", "Of these, the runs added for the analysis of the shells (methods run: r²SCAN+rVV10) used 21 vCPU-minutes.", "Of these, the runs added for the analysis of the Fermi level (methods run: r²SCAN+rVV10) used 31 vCPU-minutes.", "A calculation may also rest on runs that weren't added for it."]}}